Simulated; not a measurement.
{"formula": "HgGa4Sb4Te", "space_group": "R3m", "property": "point defect", "of": {"defect": "N on Te's site"}, "method": {"name": "r²SCAN+rVV10 supercell at one k-point, searched from several starting structures in PBEsol, corrected for its size, and set against HSE06's band edges", "program": "VASP 6.6.1, with our DFT code for the band edges and the permittivity, and pydefect 0.10.1 for the correction", "known_error": "Twenty-four acceptors' levels were 0.26 eV from measured ones on average, and mostly too deep; formation energies were 0.5 eV off for Schottky and Frenkel pairs, nearly all in halides, and a like calculation of neutral oxygen vacancies was 0.8 eV off."}, "notes": ["N₂ is taken as no richer than at 1000 K and 1 bar, and all else is at 0 K.", "Only the nearest neighbours are listed, so longer bonds may be left out.", "The remaining notes are on the crystal's structure and ground state.", "Without spin–orbit coupling, a narrow gap in r²SCAN+rVV10 of a compound of Sb, Te, Hg or Tl can be too wide as well as too narrow.", "With spin–orbit coupling a gap in r²SCAN+rVV10 is usually too narrow, so it needn't be nearer the real one than the gap without."], "caution": "Some of these results are doubtful; see the notes after them.", "structure": {"cell": {"a": 4.352, "c": 54.059}, "sites": [["Hg", "3a", 0, 0, 0], ["Ga", "3a", 0, 0, 0.196], ["Ga", "3a", 0, 0, 0.3993], ["Ga", "3a", 0, 0, 0.594], ["Ga", "3a", 0, 0, 0.7976], ["Sb", "3a", 0, 0, 0.0502], ["Sb", "3a", 0, 0, 0.245], ["Sb", "3a", 0, 0, 0.4483], ["Sb", "3a", 0, 0, 0.8466], ["Te", "3a", 0, 0, 0.6425]], "relaxed_in": "r²SCAN+rVV10", "starting_structure": "a calculated one, made by putting other elements into a structure from the Materials Project or the Crystallography Open Database and relaxing it with the learned potential PET-OMat"}, "values": {"host_band_gap_eV": 0.57, "stable_charges": [0, -1], "transition_levels": [{"charges": "0/-1", "above_valence_band_eV": 0.02, "below_conduction_band_eV": 0.55, "kind": "shallow acceptor"}], "formation_energy_with_fermi_level_at_valence_band_top_eV": {"0": 2.83, "-1": 2.85}, "formation_energy_with_fermi_level_in_mid_gap_eV": 2.57, "growth_for_these_energies": {"favours_the_defect": "most", "chemical_potentials_from_elements_at_0_K_eV": {"N": -1.03, "Te": -0.42}, "in_equilibrium_with": ["the phases into which the crystal would decompose, in its place", "N₂ gas at 1000 K and 1 bar", "elemental Sb", "solid GaSb from the Materials Project", "solid GaTe from the Materials Project"]}}, "ground_state": {"method": "r²SCAN+rVV10", "program": "our DFT code", "energy_above_hull_meV_per_atom": 15, "magnetic_order": "none"}, "notes_on_the_results": {"notes": ["Charges from +1 to −1 were calculated, in a supercell of 70 atoms whose images lie 11.5 Å apart. There, at one mean-value k-point, away from Γ, VASP relaxed ten defect structures with PBEsol, and then, with r²SCAN+rVV10, the best at each charge that the defect held. A relaxation stops, often at its first step in the second functional, once it is predicted to gain under 4 meV more in the first or 8 meV in the second, and that gain is counted. One that runs out of steps may have up to 50 meV left. The size correction (after Kumagai and Oba) uses a static permittivity of 15.3 to 15.4 by axis, from our DFT code's perturbation theory with r²SCAN. That functional gives this crystal a direct gap of only 0.22 eV, so the permittivity is a rough one, from a coarse k-mesh that avoids the points of high symmetry.", "Aligned by the mean electrostatic potential, HSE06's valence-band top lies 0.16 eV below r²SCAN+rVV10's, and its conduction-band bottom 0.22 eV above r²SCAN+rVV10's, whose gap is 0.20 eV with the supercell's settings. Spin–orbit coupling is left out, and may narrow that gap by up to a few tenths of an eV. Unless it is said below, a deep level stays put while those edges move, so its depth changes by that edge's shift.", "The level (0/−1) is shallow: no deeper state of its hole was found by a search that began in PBEsol, and a hydrogen-like model with a calculated band mass of 0.36 free-electron masses binds it by roughly 0.021 eV.", "At a charge of −1, it has 1 Ga at 1.92 Å and 3 Hg at 2.27 Å, where Te had 1 Ga at 2.62 Å and 3 Hg at 2.83 Å.", "These energies put the crystal 15 meV per atom above its competing phases of other formulas, which is within the functional's error, so it is taken as level with them, which narrows the chemical potentials' range or fixes them.", "With the Fermi level at the valence-band top, the formation energy is 4.20 eV at a charge of +1. By these runs that charge is never stable, and in a larger cell the defect may not keep it."]}, "run_times": {"this_property": ["Our DFT code, r²SCAN single point, 2 runs (10 atoms): 8 s (49 k-points) and 14 s (169 k-points) on 4 vCPUs (AMD EPYC).", "Our DFT code, r²SCAN single point with band energies, 3 runs (10 atoms, 100 k-points): from 12 s (bands at 3 k-points) to 18 s (bands at 55 k-points) on 4 vCPUs (AMD EPYC), summing to 47 s.", "Our DFT code, HSE06 single point with band energies, 2 runs (10 atoms, 64 k-points, bands at 3 k-points): 2.3 to 2.4 min each on 16 vCPUs (AMD EPYC).", "Our DFT code, r²SCAN single point with band energies (10 atoms, 100 k-points, bands at 4 k-points): 12 s on 4 vCPUs (Intel Xeon 6975P-C).", "Our DFT code, r²SCAN DFPT permittivity and Born charges with their ground state (10 atoms, 25 k-points): 5.8 min on 4 vCPUs (AMD EPYC 9R45).", "Our DFT code, r²SCAN DFPT Γ-point phonons with their ground state (10 atoms, 25 k-points): 52 min on 4 vCPUs (Intel Xeon 6975P-C).", "pydefect, finite-size charge corrections, 9 runs: 2 s each on 4 vCPUs (Intel Xeon), summing to 18 s.", "Its runs, timed or not, include those on the perfect crystal, and any on an element, but not those behind its hull of competing phases."]}}